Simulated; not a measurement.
{"formula": "Pd6GaTe", "space_group": "P4/mmm", "property": "optical response and colour of a metal", "method": {"name": "r²SCAN", "program": "dft", "known_error": "In our tests on 21 metals, its reflectance near 633 nm missed the measured one by 4 percentage points in the median, but by 19 to 28 in copper, TiN and AuAl₂, and in an earlier test by 38 in VN."}, "notes": ["The spectrum is that of independent particles, without local fields or spin–orbit coupling. The free electrons' damping isn't calculated, but taken as 0.1 eV. The transitions between bands are smeared by 0.1 eV, and their lifetimes, which would smooth peaks and dips, are left out.", "A reflectance is a flat surface's at normal incidence, and the colour is that of its mirror reflection in daylight. They and ε are means over polarisations. The film is free-standing and has that mean ε, and the sunlight is AM1.5G. The sphere is far smaller than the wavelength, and a value for a range is a mean over photon energy.", "The lowest plasmon is taken as the first energy at which ε₁ rises through zero with an ε₂ under 2, or under 5 if that zero is sharp."], "values": {"unscreened_plasma_energy_of_free_electrons_eV": 3.03, "least_unscreened_plasma_energy_over_polarisations_eV": 2.38, "polarisation_of_plasmon_and_onset": "across c", "lowest_plasmon_eV": null, "interband_onset_eV": null, "reflectance_percent": {"450 nm": 63, "550 nm": 63, "633 nm": 65, "650 nm": 65}, "permittivity_at_633_nm": {"ε1": -7.0, "ε2": 34}, "interband_ε2": {"0.5 eV": 45, "0.75 eV": 37, "1 eV": 38, "1.25 eV": 41, "1.5 eV": 44, "2 eV": 32, "3 eV": 13, "5 eV": 5.8}, "plasmonic_quality_−ε1/ε2_at_633_nm": 0.21, "colour_CIELAB": {"L*": 84, "a*": 1, "b*": 1, "C*": 1}, "sunlight_absorbed_by_an_opaque_piece_percent": 38, "daylight_through_a_10_nm_film_percent": 16, "width_of_hyperbolic_range_eV": 0.0, "absorption_of_a_small_sphere_in_water_um2_per_um3": {"400 to 700 nm": 13, "700 to 1350 nm": 2.9}, "mean_interband_ε2_from_800_to_2500_nm": 40}, "structure": {"cell": {"a": 3.984, "c": 7.897}, "sites": [["Pd", "1a", 0, 0, 0], ["Pd", "1b", 0, 0, 0.5], ["Pd", "4i", 0, 0.5, 0.2373], ["Ga", "1c", 0.5, 0.5, 0], ["Te", "1d", 0.5, 0.5, 0.5]], "relaxed_in": "r²SCAN", "starting_structure": "a calculated one from the Alexandria database"}, "ground_state": {"method": "r²SCAN", "program": "dft", "energy_above_hull_meV_per_atom": 65, "magnetic_order": "none"}, "notes_on_the_results": {"notes": ["The free electrons' plasma energy is 3.03 eV (3.3 across c and 2.4 along c). The plasmon is given for light polarised across c, where the crystal conducts best. That polarisation's ε₁ first rises through zero at 0.48 eV, but with an ε₂ of 57 that is too damped to count as a plasmon. That polarisation has no plasmon up to 24 eV.", "Up to 8 eV, the mean ε₂ of the transitions between bands has a local peak of 45 at 1.4 eV. For light polarised across c, the ε₂ of the transitions between bands is already over 1 at 0.3 eV, the lowest energy that is looked at, so no onset is given.", "At 633 nm, depending on the polarisation, it reflects 62% across c and 70% along c, a contrast of 8 points.", "The absorption of a small sphere of it in water has no strong, clear peak between 0.5 and 5 eV, but rises to 80 μm² per μm³ by 5 eV. The sphere's plasmon needs ε₁ near −3.5 and a small ε₂.", "From 6.22 eV to 7.13 eV, ε₁ is negative for one polarisation and positive for another, and that is the widest of several such stretches. But to count as hyperbolic it has to be larger in size than ε₂ in both, and no such range is 0.05 eV wide. Within that stretch it comes nearest at 6.40 eV, where ε is 0.21 + 4.6i across c and −0.22 + 4.8i along c."]}, "run_times": {"this_property": ["r²SCAN single point with independent-particle optics (8 atoms, 486 k-points, 139 bands, k·p interpolation between the k-points): 70 s on 4 vCPUs (AMD EPYC)."]}}